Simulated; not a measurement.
{"formula": "WMoTe2Se2", "space_group": "P3m1", "property": "Bader charges", "method": {"name": "r²SCAN+rVV10, with Bader's analysis of the density", "program": "our DFT code", "known_error": "In our tests on over 100 crystals, our DFT code's and VASP's mean charges of an element differed by 0.01 e in the median, and by about 0.3 e at most, in perchlorates, where our DFT code's match a calculation with all the electrons."}, "notes": ["Sites are numbered by element in the order of the structure's list, and are given only where an element's atoms differ by 0.05 e or more.", "A Bader charge is not an oxidation state: in a salt it's usually smaller, and in an alloy it also counts how the atoms share the space.", "Our own script averages the atoms' charges, and gives any maximum of the density on a bond between two like atoms of a non-metal or metalloid to those atoms.", "The values leave out spin–orbit coupling.", "The remaining notes are on the crystal's structure and ground state.", "The ground state's two gaps alone don't show whether spin–orbit coupling has inverted the bands.", "With spin–orbit coupling a gap in r²SCAN+rVV10 is usually too narrow, unless the bands are inverted, so it needn't be nearer the real one than the gap without."], "caution": "The crystal's structure or ground state is in some doubt; see the notes after the results.", "values": {"mean_charges_e": {"W": 0.95, "Mo": 0.86, "Te": -0.32, "Se": -0.58}, "charges_of_unlike_sites_e": {"W1": 0.69, "W2": 1.21, "Mo1": 1.1, "Mo2": 0.63, "Se1": -0.62, "Se2": -0.6, "Se3": -0.55, "Se4": -0.56}, "mean_basin_volumes_Å3": {"W": 15.5, "Mo": 15.0, "Te": 28.6, "Se": 25.2}}, "structure": {"cell": {"a": 3.415, "c": 27.367}, "sites": [["W", "1a", 0, 0, 0], ["W", "1b", "1/3", "2/3", 0.2503], ["Mo", "1a", 0, 0, 0.4864], ["Mo", "1b", "1/3", "2/3", 0.7358], ["Te", "1a", 0, 0, 0.6685], ["Te", "1a", 0, 0, 0.8032], ["Te", "1b", "1/3", "2/3", 0.0676], ["Te", "1b", "1/3", "2/3", 0.9324], ["Se", "1a", 0, 0, 0.1909], ["Se", "1a", 0, 0, 0.3097], ["Se", "1b", "1/3", "2/3", 0.4272], ["Se", "1b", "1/3", "2/3", 0.5457]], "relaxed_in": "r²SCAN+rVV10", "starting_structure": "a calculated one from the Alexandria database"}, "ground_state": {"method": "r²SCAN+rVV10", "program": "our DFT code", "energy_above_hull_meV_per_atom": 53, "magnetic_order": "none"}, "notes_on_the_results": {"notes": ["The remaining notes are on the crystal's structure and ground state.", "Another structure of this formula, one from the Materials Project in space group P-3m1, lies 19 meV per atom below the crystal.", "In r²SCAN+rVV10, a gap as narrow as this crystal's is often half the real one, or less."]}, "run_times": {"this_property": ["Our DFT code, r²SCAN+rVV10 single point with Bader charges (12 atoms, 144 k-points): 75 s on 4 vCPUs (Intel Xeon)."]}}